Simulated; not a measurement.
{"material": "WGe₂ on 4H-SiC(0001)", "family": "contacts to silicon carbide", "design": {"semiconductor": "4H-SiC", "face": "(0001)", "contact": "WGe2"}, "name": "WGe₂ on 4H-SiC(0001)", "semiconductor": "4H-SiC", "semiconductor_face": "(0001)", "contact": "WGe2", "contact_structure": "MoSi₂ type", "contact_space_group": "I4/mmm", "spin": "none, so any magnetic order is left out", "terminating_element": null, "segregated_element": null, "method": "Periodic cells of alternating semiconductor and contact, each with two interfaces and its own orientation of the contact, which takes the strain. The learned potential PET-MAD chose each cell's endings and arrangement. Our DFT code then relaxed all but the semiconductor's middle in r²SCAN (PAW, 480 eV). A barrier joins r²SCAN's Fermi level to the bulk's HSE06 band edges through the electrostatic potential in that middle, with spin–orbit coupling in the valence edge. It is the named face's, and the interface energy is the mean of that face's and the opposite one's. The interface energy is against the bulk semiconductor and the strained contact, whose strain energy is the learned potential's, at the chemical potentials given, which are in the middle of any range that is left free, and against the pure element for any added atoms. That with no reservoir has each cell at the potentials that favour it least, of those that the two crystals allow. A relaxation has settled once its forces are under 0.12 eV/Å and the next step promises under 0.03 eV, or once they are under 0.35 eV/Å and two steps have gained under 0.03 eV.", "check_against_measurements": {"summary": "This method failed its comparison with measurements on such contacts. Against 8 published barriers of cleanly laid or reacted contacts on bare 6H-SiC, it was 0.39 eV off (root mean square), and 0.18 eV too high on average. Seven more, on oxygen-covered 3C-SiC, were 0.71 eV too low. Over all 15, the difference between two contacts was 0.51 eV off, which is worse than the 0.41 eV of predicting none, and had the right sign in only 12 of 23 pairs that differ by 0.2 eV or more. Most compounds, and interface energies, are unchecked. The calculated gaps are 0.11 to 0.14 eV under the measured ones in Hara's thesis (Kyoto University). So these values are this method's, and aren't known to be a real contact's.", "properties": {}}, "notes": ["on this polar face the barrier is rough, as the potential's slope in the semiconductor's middle is followed in a straight line to the face", "every interface is clean and at 0 K; the search lets the outer 3 to 4 Å of each crystal mix, which for a reactive metal can take up most or all of the contact, as that may be only 11 Å thick", "the search is short and can miss the lowest arrangement, and the barriers have no image lowering or band bending", "the k-mesh is shifted to leave out the zone's centre, so states at a band's very edge aren't sampled; a negative barrier means that the Fermi level lies in the band, and its size is rough", "VASP supplied the band edges' small steps from the k-mesh to the true extrema, and the spin–orbit shift", "the search could add or remove outer atoms, so the element that meets the contact needn't be the one that usually ends this face"], "electron_barrier_eV": 1.56, "hole_barrier_eV": 1.58, "hse06_band_gap_eV": 3.14, "interface_energy_J_per_m2": 2.08, "interface_energy_with_no_reservoir_J_per_m2": 2.08, "values_are": "means over the cells", "cells_without_a_result": 0, "barrier_standard_error_eV": 0.3, "barrier_standard_error_is": "from these cells' scatter", "chemical_potentials_against_the_elements_eV": {"Si": -0.36, "C": -0.36, "W": 0.13, "Ge": 0.13}, "cells": [{"contact_face": "(110)", "contact_strains_percent": [-0.0, -0.5], "area_angstrom2": 57.4, "formula": "C63Ge36Si63W14", "electron_barrier_eV": 1.26, "hole_barrier_eV": 1.88, "interface_energy_J_per_m2": 1.97, "rough_electron_barrier_at_the_opposite_face_eV": 1.83, "k_mesh": [4, 4, 1], "largest_force_eV_per_angstrom": 0.078, "relaxation_settled": true, "thickest_mixed_layer_angstrom": 0.0, "contact_atoms": 50, "contact_atoms_over_3.6_angstrom_from_the_semiconductors": 36, "structure_from_the_learned_potential": {"lattice_angstrom": [[-1.538, 7.991, 0.0], [-6.152, -5.327, 0.0], [-2.197, -5.944, 37.084]], "species": ["Ge", "Ge", "Ge", "Ge", "W", "W", "Ge", "Ge", "W", "W", "Ge", "Ge", "Ge", "Ge", "Ge", "Ge", "C", "C", "C", "C", "C", "C", "C", "Si", "Si", "Si", "Si", "Si", "Si", "Si", "C", "C", "C", "C", "C", "C", "C", "Si", "Si", "Si", "Si", "Si", "Si", "Si", "C", "C", "C", "C", "C", "C", "C", "Si", "Si", "Si", "Si", "Si", "Si", "Si", "C", "C", "C", "C", "C", "C", "C", "Si", "Si", "Si", "Si", "Si", "Si", "Si", "C", "C", "C", "C", "C", "C", "C", "Si", "Si", "Si", "Si", "Si", "Si", "Si", "C", "C", "C", "C", "C", "C", "C", "Si", "Si", "Si", "Si", "Si", "Si", "Si", "C", "C", "C", "C", "C", "C", "C", "Si", "Si", "Si", "Si", "Si", "Si", "Si", "C", "C", "C", "C", "C", "C", "C", "Si", "Si", "Si", "Si", "Si", "Si", "Si", "C", "C", "C", "C", "C", "C", "C", "Si", "Si", "Si", "Si", "Si", "Si", "Si", "Ge", "Ge", "Ge", "Ge", "Ge", "Ge", "W", "W", "W", "Ge", "Ge", "Ge", "Ge", "Ge", "W", "Ge", "Ge", "Ge", "Ge", "Ge", "Ge", "Ge", "W", "W", "W", "Ge", "Ge", "Ge", "Ge", "Ge", "Ge", "W", "W", "W"], "cartesian_positions_angstrom": [[-4.833, -1.324, -14.855], [-5.936, 4.01, -14.863], [-3.334, 3.092, -14.894], [-1.292, 4.909, -14.853], [-0.813, 2.259, -14.897], [-3.815, 5.754, -14.898], [-1.838, 7.51, -14.525], [-2.781, 0.5, -14.494], [-5.383, 1.34, -14.782], [-4.613, -2.664, -12.633], [-3.329, -0.415, -12.277], [-1.077, 2.87, -12.392], [-3.515, 5.11, -12.398], [-5.877, -4.948, -12.276], [-4.788, 2.886, -12.395], [-5.966, -0.215, -12.39], [-3.078, -0.013, -10.349], [-4.62, -2.661, -10.392], [-1.529, 2.673, -10.413], [-3.09, 5.312, -10.411], [-0.005, 0.007, -10.338], [-4.627, 2.647, -10.369], [-6.146, 0.019, -10.359], [-3.075, 1.776, -9.823], [-1.536, -0.898, -9.79], [-6.139, -3.532, -9.752], [-1.541, 4.449, -9.798], [-6.152, 1.773, -9.754], [-4.644, 4.438, -9.766], [-4.625, -0.91, -9.737], [-3.07, 1.776, -7.906], [-1.537, -0.9, -7.888], [-1.541, 4.439, -7.896], [-6.151, 1.775, -7.864], [-6.157, -3.548, -7.861], [-4.615, 4.434, -7.872], [-4.616, -0.889, -7.852], [-1.541, 0.882, -7.254], [-3.075, 3.547, -7.256], [-4.607, 0.89, -7.246], [-3.075, -1.782, -7.242], [-1.538, 6.211, -7.246], [-6.158, -1.774, -7.238], [-6.154, 3.552, -7.238], [-1.54, 0.885, -5.354], [-3.074, 3.549, -5.355], [-6.155, -1.775, -5.345], [-1.539, 6.214, -5.35], [-3.074, -1.778, -5.347], [-4.611, 0.89, -5.349], [-6.152, 3.552, -5.346], [-6.154, -3.553, -4.726], [-1.54, 4.439, -4.724], [-4.613, -0.888, -4.727], [-6.152, 1.775, -4.726], [-1.538, -0.889, -4.726], [-3.075, 1.775, -4.726], [-4.612, 4.437, -4.726], [-6.152, -3.552, -2.836], [-1.538, 4.44, -2.836], [-4.614, -0.888, -2.836], [-6.152, 1.776, -2.836], [-1.538, -0.888, -2.836], [-3.076, 1.776, -2.836], [-4.614, 4.44, -2.836], [-4.614, -2.664, -2.205], [-6.152, 0.0, -2.205], [-3.076, 0.0, -2.205], [-4.614, 2.664, -2.205], [0.0, 0.0, -2.205], [-1.538, 2.664, -2.205], [-3.076, 5.327, -2.205], [-4.614, -2.664, -0.312], [-6.152, 0.0, -0.312], [-3.076, 0.0, -0.312], [-4.614, 2.664, -0.312], [0.0, 0.0, -0.312], [-1.538, 2.664, -0.312], [-3.076, 5.327, -0.312], [-6.152, -3.552, 0.312], [-1.538, 4.44, 0.312], [-4.614, -0.888, 0.312], [-6.152, 1.776, 0.312], [-1.538, -0.888, 0.312], [-3.076, 1.776, 0.312], [-4.614, 4.44, 0.312], [-6.152, -3.552, 2.199], [-1.538, 4.44, 2.199], [-4.614, -0.888, 2.199], [-6.152, 1.776, 2.199], [-1.538, -0.888, 2.199], [-3.076, 1.776, 2.199], [-4.614, 4.44, 2.199], [-1.538, 0.888, 2.83], [-3.076, 3.552, 2.83], [-6.152, -1.776, 2.83], [-1.538, 6.215, 2.83], [-3.076, -1.776, 2.83], [-4.614, 0.888, 2.83], [-6.152, 3.552, 2.83], [-1.535, 0.89, 4.729], [-3.073, 3.554, 4.729], [-6.151, -1.775, 4.728], [-1.536, 6.214, 4.73], [-3.076, -1.774, 4.729], [-4.612, 0.889, 4.731], [-6.152, 3.551, 4.731], [-6.15, -3.549, 5.35], [-1.534, 4.439, 5.351], [-4.616, -0.888, 5.349], [-6.151, 1.774, 5.35], [-1.537, -0.888, 5.343], [-3.073, 1.78, 5.346], [-4.614, 4.44, 5.346], [-4.615, 4.441, 7.235], [-1.537, -0.889, 7.235], [-3.073, 1.783, 7.241], [-4.618, -0.887, 7.248], [-6.151, 1.774, 7.251], [-6.148, -3.544, 7.249], [-1.532, 4.437, 7.252], [-3.076, 0.004, 7.844], [-0.002, 0.007, 7.854], [-4.612, 2.674, 7.869], [-3.08, 5.319, 7.862], [-6.152, -0.001, 7.882], [-4.602, -2.663, 7.882], [-1.536, 2.662, 7.878], [-3.072, 0.002, 9.736], [-4.613, 2.673, 9.765], [-3.075, 5.314, 9.748], [-0.01, 0.02, 9.762], [-4.594, -2.658, 9.786], [-6.153, 0.0, 9.824], [-1.542, 2.652, 9.81], [-1.535, -0.896, 10.317], [-6.164, 1.801, 10.353], [-4.587, -0.88, 10.392], [-3.098, 1.751, 10.378], [-6.131, -3.536, 10.396], [-1.554, 4.435, 10.407], [-4.594, 4.437, 10.544], [-6.008, 2.249, 12.723], [-1.675, -1.385, 12.652], [-4.227, -1.115, 12.825], [-5.606, -3.34, 12.796], [-1.972, 4.225, 12.804], [-3.444, 1.846, 12.829], [-4.525, 4.372, 13.119], [-3.767, 0.303, 15.214], [-6.841, 3.854, 15.263], [-6.331, 1.106, 14.974], [-2.687, 7.424, 14.961], [-1.697, 2.043, 15.216], [-5.801, -1.471, 15.287], [-4.28, 2.973, 15.288], [-2.166, 4.691, 15.348], [-4.727, 5.644, 15.308], [-3.478, -1.001, 17.596], [-6.575, 2.494, 17.517], [-1.95, 3.408, 17.589], [-4.008, 1.595, 17.582], [-5.528, -2.868, 17.577], [-2.439, 6.062, 17.542], [-4.509, 4.282, 17.6], [-6.025, -0.152, 17.622], [-1.458, 0.726, 17.577], [-5.796, -1.452, 19.902], [-2.7, 7.421, 19.931], [-4.275, 2.942, 19.976], [-6.286, 1.186, 19.973], [-1.699, 2.018, 19.918], [-4.754, 5.585, 19.918], [-6.842, 3.836, 19.87], [-2.205, 4.725, 19.921], [-3.71, 0.288, 19.911]]}, "structure_relaxed_in_r2scan": {"lattice_angstrom": [[-1.538, 7.991, 0.0], [-6.152, -5.327, 0.0], [-2.203, -5.915, 37.017]], "species": ["Ge", "Ge", "Ge", "Ge", "W", "W", "Ge", "Ge", "W", "W", "Ge", "Ge", "Ge", "Ge", "Ge", "Ge", "C", "C", "C", "C", "C", "C", "C", "Si", "Si", "Si", "Si", "Si", "Si", "Si", "C", "C", "C", "C", "C", "C", "C", "Si", "Si", "Si", "Si", "Si", "Si", "Si", "C", "C", "C", "C", "C", "C", "C", "Si", "Si", "Si", "Si", "Si", "Si", "Si", "C", "C", "C", "C", "C", "C", "C", "Si", "Si", "Si", "Si", "Si", "Si", "Si", "C", "C", "C", "C", "C", "C", "C", "Si", "Si", "Si", "Si", "Si", "Si", "Si", "C", "C", "C", "C", "C", "C", "C", "Si", "Si", "Si", "Si", "Si", "Si", "Si", "C", "C", "C", "C", "C", "C", "C", "Si", "Si", "Si", "Si", "Si", "Si", "Si", "C", "C", "C", "C", "C", "C", "C", "Si", "Si", "Si", "Si", "Si", "Si", "Si", "C", "C", "C", "C", "C", "C", "C", "Si", "Si", "Si", "Si", "Si", "Si", "Si", "Ge", "Ge", "Ge", "Ge", "Ge", "Ge", "W", "W", "W", "Ge", "Ge", "Ge", "Ge", "Ge", "W", "Ge", "Ge", "Ge", "Ge", "Ge", "Ge", "Ge", "W", "W", "W", "Ge", "Ge", "Ge", "Ge", "Ge", "Ge", "W", "W", "W"], "cartesian_positions_angstrom": [[-4.824, -1.327, -14.82], [-5.935, 4.013, -14.822], [-3.316, 3.065, -14.845], [-1.295, 4.927, -14.809], [-0.826, 2.238, -14.852], [-3.791, 5.769, -14.856], [-1.822, 7.514, -14.468], [-2.79, 0.505, -14.409], [-5.365, 1.341, -14.716], [-4.612, -2.66, -12.63], [-3.25, -0.526, -12.236], [-1.142, 2.948, -12.377], [-3.436, 5.024, -12.385], [-5.939, -4.837, -12.245], [-4.797, 2.894, -12.375], [-5.952, -0.22, -12.361], [-3.07, -0.02, -10.343], [-4.619, -2.655, -10.376], [-1.523, 2.677, -10.404], [-3.084, 5.315, -10.403], [-0.015, 0.025, -10.338], [-4.63, 2.652, -10.38], [-6.133, 0.024, -10.363], [-3.071, 1.778, -9.831], [-1.533, -0.9, -9.778], [-6.136, -3.518, -9.738], [-1.536, 4.452, -9.791], [-6.152, 1.781, -9.762], [-4.643, 4.448, -9.765], [-4.617, -0.911, -9.731], [-3.072, 1.777, -7.909], [-1.537, -0.898, -7.88], [-1.538, 4.443, -7.887], [-6.157, 1.78, -7.869], [-6.158, -3.545, -7.852], [-4.615, 4.435, -7.869], [-4.618, -0.886, -7.849], [-1.544, 0.886, -7.254], [-3.074, 3.547, -7.258], [-4.611, 0.896, -7.252], [-3.076, -1.78, -7.242], [-1.539, 6.214, -7.245], [-6.158, -1.772, -7.235], [-6.156, 3.554, -7.239], [-1.543, 0.885, -5.352], [-3.074, 3.55, -5.355], [-6.156, -1.773, -5.342], [-1.538, 6.214, -5.347], [-3.076, -1.777, -5.346], [-4.612, 0.892, -5.351], [-6.153, 3.553, -5.344], [-6.155, -3.552, -4.728], [-1.54, 4.439, -4.726], [-4.614, -0.886, -4.728], [-6.152, 1.776, -4.727], [-1.539, -0.889, -4.727], [-3.076, 1.776, -4.728], [-4.613, 4.438, -4.728], [-6.152, -3.552, -2.836], [-1.538, 4.44, -2.836], [-4.614, -0.888, -2.836], [-6.152, 1.776, -2.836], [-1.538, -0.888, -2.836], [-3.076, 1.776, -2.836], [-4.614, 4.44, -2.836], [-4.614, -2.664, -2.205], [-6.152, 0.0, -2.205], [-3.076, 0.0, -2.205], [-4.614, 2.664, -2.205], [0.0, 0.0, -2.205], [-1.538, 2.664, -2.205], [-3.076, 5.327, -2.205], [-4.614, -2.664, -0.312], [-6.152, 0.0, -0.312], [-3.076, 0.0, -0.312], [-4.614, 2.664, -0.312], [0.0, 0.0, -0.312], [-1.538, 2.664, -0.312], [-3.076, 5.327, -0.312], [-6.152, -3.552, 0.312], [-1.538, 4.44, 0.312], [-4.614, -0.888, 0.312], [-6.152, 1.776, 0.312], [-1.538, -0.888, 0.312], [-3.076, 1.776, 0.312], [-4.614, 4.44, 0.312], [-6.152, -3.552, 2.199], [-1.538, 4.44, 2.199], [-4.614, -0.888, 2.199], [-6.152, 1.776, 2.199], [-1.538, -0.888, 2.199], [-3.076, 1.776, 2.199], [-4.614, 4.44, 2.199], [-1.538, 0.888, 2.83], [-3.076, 3.552, 2.83], [-6.152, -1.776, 2.83], [-1.538, 6.215, 2.83], [-3.076, -1.776, 2.83], [-4.614, 0.888, 2.83], [-6.152, 3.552, 2.83], [-1.535, 0.886, 4.727], [-3.072, 3.551, 4.728], [-6.149, -1.778, 4.726], [-1.534, 6.21, 4.728], [-3.077, -1.778, 4.726], [-4.61, 0.886, 4.729], [-6.151, 3.547, 4.728], [-6.148, -3.552, 5.35], [-1.531, 4.434, 5.353], [-4.614, -0.89, 5.351], [-6.149, 1.77, 5.351], [-1.536, -0.892, 5.342], [-3.072, 1.776, 5.349], [-4.614, 4.436, 5.347], [-4.613, 4.432, 7.232], [-1.534, -0.898, 7.227], [-3.071, 1.775, 7.242], [-4.613, -0.892, 7.248], [-6.148, 1.767, 7.249], [-6.145, -3.55, 7.245], [-1.526, 4.429, 7.251], [-3.069, -0.006, 7.853], [0.0, 0.0, 7.849], [-4.609, 2.664, 7.877], [-3.075, 5.31, 7.86], [-6.146, -0.007, 7.891], [-4.599, -2.668, 7.886], [-1.536, 2.652, 7.883], [-3.058, -0.016, 9.745], [-4.614, 2.657, 9.769], [-3.071, 5.297, 9.734], [-0.004, 0.01, 9.748], [-4.592, -2.666, 9.783], [-6.144, -0.006, 9.84], [-1.546, 2.642, 9.811], [-1.519, -0.919, 10.314], [-6.165, 1.798, 10.362], [-4.574, -0.894, 10.417], [-3.103, 1.734, 10.403], [-6.132, -3.546, 10.385], [-1.552, 4.428, 10.401], [-4.591, 4.423, 10.533], [-6.137, 2.388, 12.728], [-1.534, -1.47, 12.638], [-4.164, -1.164, 12.83], [-5.726, -3.274, 12.779], [-1.925, 4.204, 12.79], [-3.492, 1.878, 12.835], [-4.544, 4.37, 13.12], [-3.806, 0.301, 15.136], [-6.866, 3.82, 15.173], [-6.344, 1.119, 15.004], [-2.73, 7.425, 14.92], [-1.701, 2.022, 15.205], [-5.841, -1.445, 15.236], [-4.276, 2.99, 15.277], [-2.193, 4.71, 15.329], [-4.738, 5.653, 15.289], [-3.501, -0.976, 17.558], [-6.594, 2.522, 17.489], [-1.954, 3.432, 17.562], [-4.016, 1.611, 17.574], [-5.54, -2.844, 17.546], [-2.457, 6.085, 17.528], [-4.532, 4.303, 17.579], [-6.024, -0.129, 17.584], [-1.485, 0.752, 17.547], [-5.806, -1.422, 19.885], [-2.708, 7.451, 19.915], [-4.274, 2.968, 19.953], [-6.295, 1.213, 19.95], [-1.697, 2.042, 19.913], [-4.769, 5.606, 19.899], [-6.861, 3.872, 19.815], [-2.205, 4.749, 19.873], [-3.699, 0.31, 19.884]]}}, {"contact_face": "(110)", "contact_strains_percent": [-1.8, -2.3], "area_angstrom2": 73.7, "formula": "C81Ge48Si81W23", "electron_barrier_eV": 1.86, "hole_barrier_eV": 1.27, "interface_energy_J_per_m2": 2.19, "rough_electron_barrier_at_the_opposite_face_eV": 2.14, "k_mesh": [4, 4, 1], "largest_force_eV_per_angstrom": 0.078, "relaxation_settled": true, "thickest_mixed_layer_angstrom": 0.0, "contact_atoms": 71, "contact_atoms_over_3.6_angstrom_from_the_semiconductors": 48, "structure_from_the_learned_potential": {"lattice_angstrom": [[9.227, 0.0, 0.0], [-4.614, 7.991, 0.0], [-2.754, -1.956, 37.492]], "species": ["Ge", "Ge", "Ge", "W", "Ge", "Ge", "W", "W", "W", "Ge", "Ge", "Ge", "Ge", "Ge", "W", "W", "W", "Ge", "Ge", "Ge", "Ge", "Ge", "Ge", "C", "C", "C", "C", "C", "C", "C", "C", "C", "Si", "Si", "Si", "Si", "Si", "Si", "Si", "Si", "Si", "C", "C", "C", "C", "C", "C", "C", "C", "C", "Si", "Si", "Si", "Si", "Si", "Si", "Si", "Si", "Si", "C", "C", "C", "C", "C", "C", "C", "C", "C", "Si", "Si", "Si", "Si", "Si", "Si", "Si", "Si", "Si", "C", "C", "C", "C", "C", "C", "C", "C", "C", "Si", "Si", "Si", "Si", "Si", "Si", "Si", "Si", "Si", "C", "C", "C", "C", "C", "C", "C", "C", "C", "Si", "Si", "Si", "Si", "Si", "Si", "Si", "Si", "Si", "C", "C", "C", "C", "C", "C", "C", "C", "C", "Si", "Si", "Si", "Si", "Si", "Si", "Si", "Si", "Si", "C", "C", "C", "C", "C", "C", "C", "C", "C", "Si", "Si", "Si", "Si", "Si", "Si", "Si", "Si", "Si", "C", "C", "C", "C", "C", "C", "C", "C", "C", "Si", "Si", "Si", "Si", "Si", "Si", "Si", "Si", "Si", "C", "C", "C", "C", "C", "C", "C", "C", "C", "Si", "Si", "Si", "Si", "Si", "Si", "Si", "Si", "Si", "Ge", "Ge", "Ge", "Ge", "W", "W", "Ge", "Ge", "Ge", "Ge", "W", "W", "W", "W", "W", "W", "Ge", "Ge", "Ge", "Ge", "Ge", "Ge", "Ge", "Ge", "Ge", "Ge", "Ge", "Ge", "Ge", "Ge", "Ge", "Ge", "W", "W", "W", "W", "Ge", "Ge", "Ge", "Ge", "Ge", "Ge", "Ge", "Ge", "W", "W", "W", "W"], "cartesian_positions_angstrom": [[3.432, 5.116, -15.325], [5.841, 3.726, -15.304], [-1.187, 7.785, -15.161], [1.168, 6.424, -15.279], [-1.118, 5.082, -15.095], [5.802, 1.086, -15.095], [-1.138, 2.428, -15.187], [-3.446, 6.362, -15.22], [3.528, 2.459, -15.223], [1.15, 1.108, -14.941], [1.208, 3.747, -14.967], [3.506, 7.726, -14.967], [4.552, 4.47, -13.233], [0.02, 7.089, -12.983], [2.443, 0.368, -12.824], [0.058, 4.608, -12.824], [6.802, 0.306, -12.823], [4.623, 1.979, -12.4], [-2.476, 5.667, -12.4], [-1.384, 2.572, -12.333], [2.524, 5.639, -12.275], [0.014, 0.109, -12.194], [1.445, 2.593, -12.192], [6.2, 0.018, -10.506], [0.005, 5.272, -10.507], [3.029, 0.024, -10.502], [-3.053, 5.352, -10.411], [4.601, 2.628, -10.409], [3.035, 5.346, -10.332], [7.687, 2.662, -10.312], [4.61, 7.984, -10.228], [1.54, 2.666, -10.226], [0.0, 7.1, -9.949], [4.609, 4.439, -9.878], [6.15, 1.748, -9.799], [-1.516, 4.45, -9.799], [3.074, 1.743, -9.766], [-3.052, 7.117, -9.766], [3.046, 7.12, -9.742], [1.504, 4.452, -9.741], [-0.007, 1.777, -9.678], [0.0, 7.1, -7.962], [4.616, 4.434, -7.932], [6.149, 1.766, -7.882], [-1.533, 4.443, -7.882], [3.083, 1.763, -7.861], [-3.064, 7.1, -7.862], [3.062, 7.105, -7.845], [1.527, 4.447, -7.844], [-0.006, 1.776, -7.807], [6.149, 3.551, -7.276], [4.617, 0.87, -7.27], [-1.524, 6.218, -7.27], [4.615, 6.207, -7.266], [3.08, 3.55, -7.265], [1.522, 6.222, -7.255], [1.545, 0.882, -7.229], [7.678, 0.884, -7.225], [-0.005, 3.559, -7.225], [1.53, 6.219, -5.349], [4.616, 0.88, -5.357], [3.08, 3.552, -5.354], [4.615, 6.211, -5.356], [7.686, 0.887, -5.332], [6.15, 3.551, -5.361], [-1.53, 6.216, -5.357], [1.54, 0.886, -5.334], [-0.002, 3.554, -5.332], [3.074, 7.099, -4.731], [6.148, 1.776, -4.731], [4.615, 4.438, -4.733], [-3.073, 7.098, -4.733], [-0.001, 1.775, -4.725], [-1.541, 4.441, -4.731], [-0.0, 7.103, -4.727], [3.081, 1.774, -4.733], [1.539, 4.442, -4.731], [3.076, 7.103, -2.836], [6.152, 1.776, -2.836], [4.614, 4.44, -2.836], [-3.076, 7.103, -2.836], [0.0, 1.776, -2.836], [-1.538, 4.44, -2.836], [0.0, 7.103, -2.836], [3.076, 1.776, -2.836], [1.538, 4.44, -2.836], [0.0, 0.0, -2.205], [7.69, 2.664, -2.205], [6.152, 5.327, -2.205], [-1.538, 7.991, -2.205], [1.538, 2.664, -2.205], [0.0, 5.327, -2.205], [1.538, 7.991, -2.205], [4.614, 2.664, -2.205], [3.076, 5.327, -2.205], [0.0, 0.0, -0.312], [7.69, 2.664, -0.312], [6.152, 5.327, -0.312], [-1.538, 7.991, -0.312], [1.538, 2.664, -0.312], [0.0, 5.327, -0.312], [1.538, 7.991, -0.312], [4.614, 2.664, -0.312], [3.076, 5.327, -0.312], [3.076, 7.103, 0.312], [6.152, 1.776, 0.312], [4.614, 4.44, 0.312], [-3.076, 7.103, 0.312], [0.0, 1.776, 0.312], [-1.538, 4.44, 0.312], [0.0, 7.103, 0.312], [3.076, 1.776, 0.312], [1.538, 4.44, 0.312], [3.076, 7.103, 2.199], [6.152, 1.776, 2.199], [4.614, 4.44, 2.199], [-3.076, 7.103, 2.199], [0.0, 1.776, 2.199], [-1.538, 4.44, 2.199], [0.0, 7.103, 2.199], [3.076, 1.776, 2.199], [1.538, 4.44, 2.199], [1.538, 6.215, 2.83], [4.614, 0.888, 2.83], [3.076, 3.552, 2.83], [4.614, 6.215, 2.83], [7.69, 0.888, 2.83], [6.152, 3.552, 2.83], [-1.538, 6.215, 2.83], [1.538, 0.888, 2.83], [0.0, 3.552, 2.83], [1.533, 6.214, 4.717], [4.616, 0.887, 4.733], [3.077, 3.555, 4.731], [4.618, 6.214, 4.718], [7.689, 0.896, 4.717], [6.16, 3.556, 4.731], [-1.537, 6.21, 4.731], [1.538, 0.888, 4.731], [-0.007, 3.556, 4.728], [3.074, 7.106, 5.313], [6.156, 1.784, 5.352], [4.624, 4.44, 5.349], [-3.071, 7.096, 5.349], [-0.004, 1.785, 5.346], [-1.537, 4.441, 5.39], [-0.003, 7.096, 5.353], [3.077, 1.777, 5.355], [1.528, 4.441, 5.346], [3.073, 7.107, 7.179], [-0.008, 1.789, 7.232], [1.525, 4.442, 7.232], [4.628, 4.441, 7.237], [-3.068, 7.092, 7.238], [-0.003, 7.092, 7.246], [6.162, 1.788, 7.245], [3.08, 1.775, 7.252], [-1.537, 4.441, 7.314], [3.076, 5.33, 7.794], [-4.614, 7.994, 7.794], [1.538, 7.994, 7.817], [1.53, 2.67, 7.863], [-1.537, 7.981, 7.877], [4.625, 2.671, 7.878], [6.144, 5.334, 7.941], [0.01, 5.331, 7.943], [-1.534, 2.657, 7.944], [3.072, 5.34, 9.647], [4.602, 7.99, 9.648], [1.543, 7.99, 9.687], [1.529, 2.67, 9.756], [4.619, 2.674, 9.788], [-1.543, 7.982, 9.788], [6.12, 5.346, 9.889], [0.03, 5.338, 9.887], [7.696, 2.634, 9.888], [3.084, 7.1, 10.222], [3.065, 1.784, 10.315], [4.509, 4.457, 10.436], [-3.142, 7.187, 10.436], [0.053, 1.693, 10.436], [1.636, 4.439, 10.435], [0.041, 7.169, 10.453], [6.118, 1.709, 10.455], [-1.539, 4.441, 10.568], [3.036, 7.127, 12.623], [3.043, 1.798, 12.701], [5.331, 5.806, 12.917], [0.729, 3.134, 12.913], [0.74, 0.476, 12.913], [3.037, 4.453, 12.913], [5.382, 3.126, 12.922], [-1.552, 7.099, 12.926], [0.718, 5.804, 12.946], [7.638, 1.81, 12.948], [5.343, 0.469, 12.95], [-1.571, 4.461, 13.111], [4.178, 6.471, 15.242], [1.901, 2.458, 15.239], [-0.419, 6.466, 15.315], [6.498, 2.464, 15.316], [4.17, 3.797, 15.228], [-2.736, 7.816, 15.228], [1.909, 5.135, 15.23], [-0.412, 1.113, 15.231], [4.217, 1.122, 15.211], [1.873, 7.802, 15.223], [-0.421, 3.799, 15.302], [-2.732, 5.134, 15.306], [0.761, 3.115, 17.589], [-1.56, 7.117, 17.631], [5.362, 3.125, 17.632], [3.048, 7.123, 17.62], [3.028, 1.807, 17.587], [0.72, 5.81, 17.633], [7.634, 1.804, 17.633], [5.307, 5.818, 17.614], [5.349, 0.466, 17.621], [3.035, 4.464, 17.616], [0.729, 0.47, 17.616], [-1.579, 4.466, 17.628], [-0.423, 1.119, 20.011], [-2.724, 5.127, 19.993], [4.237, 1.107, 19.954], [1.898, 5.137, 20.012], [-2.75, 7.804, 19.987], [-0.452, 3.814, 19.926], [1.881, 7.795, 20.066], [4.17, 3.809, 19.989], [-0.421, 6.459, 19.973], [1.886, 2.463, 19.926], [4.184, 6.465, 19.979], [6.499, 2.463, 19.973]]}, "structure_relaxed_in_r2scan": {"lattice_angstrom": [[9.227, 0.0, 0.0], [-4.614, 7.991, 0.0], [-2.746, -1.961, 37.507]], "species": ["Ge", "Ge", "Ge", "W", "Ge", "Ge", "W", "W", "W", "Ge", "Ge", "Ge", "Ge", "Ge", "W", "W", "W", "Ge", "Ge", "Ge", "Ge", "Ge", "Ge", "C", "C", "C", "C", "C", "C", "C", "C", "C", "Si", "Si", "Si", "Si", "Si", "Si", "Si", "Si", "Si", "C", "C", "C", "C", "C", "C", "C", "C", "C", "Si", "Si", "Si", "Si", "Si", "Si", "Si", "Si", "Si", "C", "C", "C", "C", "C", "C", "C", "C", "C", "Si", "Si", "Si", "Si", "Si", "Si", "Si", "Si", "Si", "C", "C", "C", "C", "C", "C", "C", "C", "C", "Si", "Si", "Si", "Si", "Si", "Si", "Si", "Si", "Si", "C", "C", "C", "C", "C", "C", "C", "C", "C", "Si", "Si", "Si", "Si", "Si", "Si", "Si", "Si", "Si", "C", "C", "C", "C", "C", "C", "C", "C", "C", "Si", "Si", "Si", "Si", "Si", "Si", "Si", "Si", "Si", "C", "C", "C", "C", "C", "C", "C", "C", "C", "Si", "Si", "Si", "Si", "Si", "Si", "Si", "Si", "Si", "C", "C", "C", "C", "C", "C", "C", "C", "C", "Si", "Si", "Si", "Si", "Si", "Si", "Si", "Si", "Si", "C", "C", "C", "C", "C", "C", "C", "C", "C", "Si", "Si", "Si", "Si", "Si", "Si", "Si", "Si", "Si", "Ge", "Ge", "Ge", "Ge", "W", "W", "Ge", "Ge", "Ge", "Ge", "W", "W", "W", "W", "W", "W", "Ge", "Ge", "Ge", "Ge", "Ge", "Ge", "Ge", "Ge", "Ge", "Ge", "Ge", "Ge", "Ge", "Ge", "Ge", "Ge", "W", "W", "W", "W", "Ge", "Ge", "Ge", "Ge", "Ge", "Ge", "Ge", "Ge", "W", "W", "W", "W"], "cartesian_positions_angstrom": [[3.459, 5.103, -15.259], [5.828, 3.735, -15.266], [-1.173, 7.778, -15.144], [1.176, 6.422, -15.25], [-1.113, 5.056, -15.023], [5.827, 1.095, -15.024], [-1.134, 2.428, -15.175], [-3.414, 6.38, -15.212], [3.53, 2.426, -15.213], [1.184, 1.089, -14.946], [1.201, 3.755, -14.924], [3.498, 7.733, -14.924], [4.568, 4.464, -13.167], [0.049, 7.072, -13.028], [2.493, 0.335, -12.771], [0.055, 4.608, -12.72], [6.8, 0.308, -12.72], [4.608, 2.008, -12.343], [-2.512, 5.658, -12.343], [-1.513, 2.647, -12.379], [2.537, 5.636, -12.219], [0.044, 0.033, -12.201], [1.53, 2.606, -12.201], [6.198, 0.013, -10.501], [0.011, 5.279, -10.501], [3.027, 0.027, -10.502], [-3.047, 5.354, -10.39], [4.604, 2.624, -10.39], [3.044, 5.344, -10.318], [7.69, 2.662, -10.331], [4.61, 7.979, -10.242], [1.545, 2.671, -10.242], [-0.004, 7.104, -9.908], [4.614, 4.438, -9.847], [6.148, 1.746, -9.782], [-1.515, 4.455, -9.782], [3.077, 1.742, -9.747], [-3.047, 7.117, -9.747], [3.049, 7.112, -9.722], [1.516, 4.456, -9.722], [-0.002, 1.775, -9.698], [-0.0, 7.103, -7.951], [4.618, 4.436, -7.92], [6.152, 1.769, -7.882], [-1.533, 4.442, -7.882], [3.079, 1.766, -7.859], [-3.067, 7.103, -7.859], [3.062, 7.109, -7.843], [1.526, 4.447, -7.843], [-0.006, 1.779, -7.827], [6.149, 3.552, -7.265], [4.615, 0.876, -7.26], [-1.527, 6.219, -7.26], [4.613, 6.209, -7.256], [3.08, 3.554, -7.256], [1.524, 6.222, -7.244], [1.543, 0.884, -7.226], [7.681, 0.887, -7.222], [-0.005, 3.558, -7.222], [1.53, 6.219, -5.347], [4.616, 0.881, -5.356], [3.079, 3.553, -5.354], [4.614, 6.211, -5.354], [7.687, 0.889, -5.335], [6.151, 3.552, -5.36], [-1.531, 6.216, -5.356], [1.538, 0.888, -5.338], [-0.003, 3.552, -5.335], [3.074, 7.101, -4.727], [6.149, 1.776, -4.727], [4.615, 4.438, -4.729], [-3.074, 7.1, -4.729], [-0.001, 1.776, -4.72], [-1.54, 4.441, -4.727], [-0.001, 7.103, -4.723], [3.079, 1.776, -4.729], [1.538, 4.442, -4.727], [3.076, 7.103, -2.836], [6.152, 1.776, -2.836], [4.614, 4.44, -2.836], [-3.076, 7.103, -2.836], [0.0, 1.776, -2.836], [-1.538, 4.44, -2.836], [0.0, 7.103, -2.836], [3.076, 1.776, -2.836], [1.538, 4.44, -2.836], [0.0, 0.0, -2.205], [7.69, 2.664, -2.205], [6.152, 5.327, -2.205], [-1.538, 7.991, -2.205], [1.538, 2.664, -2.205], [0.0, 5.327, -2.205], [1.538, 7.991, -2.205], [4.614, 2.664, -2.205], [3.076, 5.327, -2.205], [0.0, 0.0, -0.312], [7.69, 2.664, -0.312], [6.152, 5.327, -0.312], [-1.538, 7.991, -0.312], [1.538, 2.664, -0.312], [0.0, 5.327, -0.312], [1.538, 7.991, -0.312], [4.614, 2.664, -0.312], [3.076, 5.327, -0.312], [3.076, 7.103, 0.312], [6.152, 1.776, 0.312], [4.614, 4.44, 0.312], [-3.076, 7.103, 0.312], [0.0, 1.776, 0.312], [-1.538, 4.44, 0.312], [0.0, 7.103, 0.312], [3.076, 1.776, 0.312], [1.538, 4.44, 0.312], [3.076, 7.103, 2.199], [6.152, 1.776, 2.199], [4.614, 4.44, 2.199], [-3.076, 7.103, 2.199], [0.0, 1.776, 2.199], [-1.538, 4.44, 2.199], [0.0, 7.103, 2.199], [3.076, 1.776, 2.199], [1.538, 4.44, 2.199], [1.538, 6.215, 2.83], [4.614, 0.888, 2.83], [3.076, 3.552, 2.83], [4.614, 6.215, 2.83], [7.69, 0.888, 2.83], [6.152, 3.552, 2.83], [-1.538, 6.215, 2.83], [1.538, 0.888, 2.83], [0.0, 3.552, 2.83], [1.532, 6.214, 4.715], [4.616, 0.887, 4.731], [3.076, 3.555, 4.731], [4.616, 6.214, 4.717], [7.688, 0.894, 4.715], [6.158, 3.557, 4.73], [-1.539, 6.208, 4.73], [1.535, 0.887, 4.731], [-0.008, 3.557, 4.728], [3.072, 7.106, 5.314], [6.156, 1.785, 5.349], [4.622, 4.442, 5.349], [-3.073, 7.095, 5.348], [-0.007, 1.785, 5.346], [-1.539, 4.44, 5.389], [-0.005, 7.095, 5.349], [3.076, 1.776, 5.35], [1.527, 4.442, 5.346], [3.069, 7.108, 7.178], [-0.011, 1.79, 7.232], [1.521, 4.443, 7.231], [4.626, 4.444, 7.237], [-3.073, 7.092, 7.237], [-0.01, 7.09, 7.24], [6.158, 1.791, 7.24], [3.076, 1.776, 7.243], [-1.54, 4.442, 7.323], [3.071, 5.33, 7.795], [-4.618, 7.995, 7.795], [1.529, 7.997, 7.805], [1.528, 2.67, 7.858], [-1.542, 7.982, 7.869], [4.62, 2.673, 7.869], [6.138, 5.336, 7.95], [0.009, 5.332, 7.946], [-1.537, 2.654, 7.946], [3.065, 5.349, 9.648], [4.59, 7.991, 9.648], [1.53, 7.997, 9.672], [1.53, 2.669, 9.747], [4.615, 2.679, 9.771], [-1.55, 7.984, 9.771], [6.116, 5.349, 9.908], [0.024, 5.341, 9.904], [7.69, 2.638, 9.904], [3.064, 7.111, 10.209], [3.069, 1.78, 10.291], [4.499, 4.458, 10.453], [-3.148, 7.194, 10.453], [0.055, 1.695, 10.444], [1.636, 4.434, 10.444], [0.031, 7.18, 10.452], [6.102, 1.712, 10.452], [-1.546, 4.445, 10.602], [3.05, 7.121, 12.58], [3.06, 1.787, 12.665], [5.301, 5.82, 12.932], [0.766, 3.111, 12.917], [0.758, 0.469, 12.949], [3.051, 4.44, 12.949], [5.405, 3.13, 12.913], [-1.544, 7.076, 12.913], [0.732, 5.786, 12.939], [7.66, 1.804, 12.939], [5.354, 0.463, 12.983], [-1.56, 4.454, 13.162], [4.203, 6.455, 15.366], [1.909, 2.452, 15.346], [-0.404, 6.454, 15.374], [6.514, 2.454, 15.374], [4.183, 3.794, 15.253], [-2.73, 7.802, 15.253], [1.931, 5.113, 15.263], [-0.385, 1.102, 15.263], [4.229, 1.112, 15.228], [1.894, 7.788, 15.226], [-0.406, 3.788, 15.33], [-2.716, 5.122, 15.341], [0.778, 3.105, 17.651], [-1.536, 7.107, 17.666], [5.383, 3.108, 17.666], [3.063, 7.113, 17.664], [3.043, 1.797, 17.634], [0.734, 5.8, 17.666], [7.649, 1.795, 17.666], [5.328, 5.806, 17.671], [5.364, 0.457, 17.691], [3.054, 4.456, 17.691], [0.746, 0.458, 17.691], [-1.564, 4.457, 17.68], [-0.4, 1.107, 20.054], [-2.694, 5.109, 20.042], [4.25, 1.1, 20.011], [1.92, 5.124, 20.054], [-2.734, 7.79, 20.034], [-0.432, 3.804, 19.98], [1.891, 7.79, 20.095], [4.192, 3.804, 20.034], [-0.401, 6.452, 20.015], [1.898, 2.458, 19.982], [4.199, 6.457, 20.01], [6.518, 2.453, 20.015]]}}], "run_times": ["structure search with the learned potential PET-MAD, 2 runs (176 to 233 atoms): 1,375 to 1,587 s each on 16 vCPUs (AMD EPYC).", "r²SCAN relaxation in our DFT code, 2 runs (176 to 233 atoms): 227 to 668 s each on 16 vCPUs (Intel Xeon).", "r²SCAN single point in our DFT code (176 atoms): 582 s on 16 vCPUs (AMD EPYC).", "r²SCAN single point in our DFT code (233 atoms): 283 s on 16 vCPUs (AMD EPYC)."]}